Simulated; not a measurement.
{"material": "I4₁/amd MoB(001) on Pm-3m NiAl(110)", "family": "joints between two conductors", "design": {"substrate": "NiAl", "film": "MoB", "fit": 1}, "method": "One abrupt interface between two stoichiometric slabs in vacuum, at 0 K, with the film strained to the substrate. Indices are on the axes of each space group's standard setting. Each crystal was relaxed beforehand in r²SCAN+rVV10 in VASP. The learned potential PET-MAD ranked its faces and endings, and with D3 chose the arrangement, and but for magnetic metals and some other magnets set the film's thinning and inner displacements and each slab's far face, which DFT holds as they are. r²SCAN+rVV10 in our DFT code (PAW, 480 eV, dipole correction) relaxed up to 6 Å on each side of the interface, and the same atoms of each slab alone, for up to three pairs of endings. The values are those of the pair with the highest work of separation less the cost of its two cuts, which is the potential's less what the bare slabs gain in DFT.", "check_against_measurements": {"summary": "The works were compared with published values for 30 pairs. The 6 pairs of solid elements, whose values rest on estimated surface energies, were 0.27 J/m² off (root mean square), but the 24 of a metal on a carbide, nitride or boride, mostly measured as liquid drops and then raised by 28% (the median by which the solid metals' calculated surface energies exceed their liquids' measured surface tensions), were 1.3 J/m² too high on average, and their differences hardly beat predicting none (1.15 against 1.26 J/m²). The work functions of 41 faces, nearly all of elements, were 0.31 eV off, and 0.11 eV too low on average. Works between other compounds, and the distance, are unchecked. About a fifth of the library was added after this comparison: most of its magnets, ordered alloys and semimetals, every crystal of over 24 atoms, and those with Pr, Nd or a noble gas.", "properties": {"work of separation": {"bar": "missed, with an error in a change of 1.18 J/m², against a bar of 0.45 and 1.44 for predicting no change", "least_change_taken_as_resolved": "1.45 J/m²"}, "contact potential": {"bar": "missed, with an error in a change of 0.41 eV, against a bar of 0.30 and 0.82 for predicting no change", "least_change_taken_as_resolved": "0.45 eV"}}}, "warnings": ["Nothing tests how far the two crystals would react in time, or whether this interface could be grown. Other faces, endings or oxygen contents can give very different values."], "substrate": {"formula": "NiAl", "space_group": "Pm-3m", "lattice_lengths_A": [2.857, 2.857, 2.857], "face": "(110)", "cells_in_the_ending": 1, "outer_planes_before_relaxing": "NiAl, NiAl at 2.0 Å", "on_the_relaxed_bare_face": "each element's outermost atom lies at a depth of 0.0 Å for Al and 0.2 Å for Ni", "bare_work_function_eV": 4.89}, "film": {"formula": "MoB", "space_group": "I4_1/amd", "lattice_lengths_A": [3.115, 3.115, 16.951], "face": "(001)", "cells_in_the_ending": 1, "outer_planes_before_relaxing": "B, Mo at 0.7 Å, Mo at 2.5 Å", "on_the_relaxed_bare_face": "each element's outermost atom lies at a depth of 0.0 Å for B and 0.4 Å for Mo", "note": "The lattice lengths are the unstrained crystal's, and the bare levels the strained film's.", "bare_work_function_eV": 4.68}, "fit": "6 cells of MoB(001) on 5 of NiAl(110), with [2-10] along [1-1-2], in 57.7 Å² and 132 atoms; the film is strained by +2.5% and −3.3% in the plane and +0.5% along its normal", "values": {"work_of_separation_J_per_m2": 3.75, "shortest_distance_across_A": 2.02, "contact_potential_eV": -0.21}, "standard_errors": {}, "definitions": {"work_of_separation_J_per_m2": "The energy to part the interface into two relaxed slabs, with the film still strained.", "shortest_distance_across_A": "The shortest distance between an atom of the substrate and one of the film.", "contact_potential_eV": "The film's work function less the substrate's, on the bare faces that join."}, "search": ["the learned potential PET-MAD, with D3's dispersion, relaxed 32 placings, and has a work of separation of 3.86 J/m² for this one", "NiAl ends, before relaxing and in one cell of its face, in NiAl, NiAl at 2.0 Å", "MoB ends, before relaxing and in one cell of its face, in B, Mo at 0.7 Å, Mo at 2.5 Å"], "other_endings": [], "bonding": "shortest distance across 2.02 Å (B–Ni, the film's atom first); contacts within 1.17 times their covalent radii and 0.7 Å of both atoms' shortest: B–Ni 13.9 per nm² at 2.02–2.37 Å, B–Al 8.7 per nm² at 2.14–2.36 Å, Mo–Ni 8.7 per nm² at 2.55–2.77 Å, Mo–Al 10.4 per nm² at 2.55–2.88 Å", "structure": {"cell_A": [[-5.714, 4.041, 0.0], [-2.857, -8.082, 0.0], [0.0, 0.0, 38.4]], "symbols": "Ni Al Ni Al Ni Al Ni Al Ni Al Ni Al Ni Al Ni Al Ni Al Ni Al Ni Al Ni Al Ni Al Ni Al Ni Al Ni Al Ni Al Ni Al Ni Al Ni Al Ni Al Ni Al Ni Al Ni Al Ni Al Ni Al Ni Al Ni Al Ni Al Ni Al B Mo Mo B B Mo Mo B B Mo Mo B B Mo Mo B B Mo Mo B B Mo Mo B B Mo Mo B B Mo Mo B B Mo Mo B B Mo Mo B B Mo Mo B B Mo Mo B B Mo Mo B B Mo Mo B B Mo Mo B B Mo Mo B B Mo Mo B B Mo Mo B", "substrate_atoms": 60, "positions_from_the_learned_potential_A": [[-5.71, -2.02, 7.77], [-4.29, -4.04, 7.64], [-5.72, -4.04, 9.75], [-4.29, -2.02, 9.7], [-5.71, -2.02, 11.72], [-4.29, -4.04, 11.73], [-5.74, -4.03, 13.73], [-4.26, -2.03, 13.74], [-5.6, -2.05, 15.79], [-4.3, -4.04, 15.66], [-6.13, -4.17, 17.76], [-4.2, -2.49, 17.78], [-5.71, 2.02, 7.77], [-4.29, 0.0, 7.64], [-5.72, -0.0, 9.75], [-4.29, 2.02, 9.7], [-5.71, 2.02, 11.72], [-4.29, -0.0, 11.73], [-5.68, -0.0, 13.74], [-4.29, 2.03, 13.74], [-5.75, 2.06, 15.7], [-4.22, -0.02, 15.8], [-5.43, -0.38, 17.9], [-4.55, 1.91, 17.76], [-2.86, -2.02, 7.77], [-1.43, -4.04, 7.64], [-2.86, -4.04, 9.75], [-1.43, -2.02, 9.7], [-2.86, -2.02, 11.72], [-1.43, -4.04, 11.73], [-2.83, -4.06, 13.73], [-1.43, -2.02, 13.72], [-2.8, -2.11, 15.76], [-7.03, -0.02, 15.74], [-2.24, -3.9, 17.92], [-1.45, -1.75, 17.75], [-5.71, -6.06, 7.77], [-1.43, 0.0, 7.64], [-2.86, -0.0, 9.75], [-4.29, -6.06, 9.7], [-2.86, 2.02, 11.72], [-1.43, -0.0, 11.73], [-2.87, 0.01, 13.74], [-4.31, -6.05, 13.73], [-5.78, -5.98, 15.8], [-1.46, 0.06, 15.74], [-2.72, 0.43, 17.8], [-4.22, -5.56, 17.77], [-2.86, -6.06, 7.77], [-7.14, -4.04, 7.64], [-0.0, -0.0, 9.75], [-7.14, -2.02, 9.7], [-2.86, -6.06, 11.72], [-7.14, -4.04, 11.73], [-0.03, 0.02, 13.72], [-7.13, -2.01, 13.75], [-2.91, -6.01, 15.74], [-7.24, -4.0, 15.7], [-3.05, -7.85, 17.9], [-7.14, -2.07, 17.64], [-6.82, -1.1, 30.76], [-3.24, -4.47, 30.44], [-6.82, -1.1, 28.53], [-3.25, -4.47, 27.88], [-1.82, -3.8, 26.81], [-3.96, -3.12, 26.11], [-1.81, -3.79, 24.32], [-3.96, -3.12, 23.63], [-6.1, 0.93, 22.58], [-2.54, -2.46, 21.89], [-6.11, 0.97, 20.04], [-2.61, -2.5, 19.52], [-5.39, 2.94, 30.76], [-1.82, -0.43, 30.44], [-5.39, 2.94, 28.53], [-1.82, -0.43, 27.88], [-0.39, 0.24, 26.81], [-2.53, 0.92, 26.11], [-0.39, 0.24, 24.32], [-2.54, 0.91, 23.62], [-7.53, -3.12, 22.59], [-3.96, -6.5, 21.91], [-7.43, -3.11, 20.1], [-3.89, -6.61, 19.59], [-3.96, -6.49, 30.76], [-3.24, 2.27, 30.44], [-3.96, -6.49, 28.53], [-3.25, 2.26, 27.88], [-4.68, -5.14, 26.81], [-6.82, -4.47, 26.11], [-4.68, -5.15, 24.33], [-6.82, -4.47, 23.62], [-3.25, -4.48, 22.61], [-5.39, -3.8, 21.91], [-3.28, -4.52, 20.15], [-5.33, -3.77, 19.56], [-5.39, -3.79, 30.76], [-7.53, -3.12, 30.44], [-5.39, -3.8, 28.53], [-7.53, -3.12, 27.88], [-6.1, -2.45, 26.81], [-2.53, -5.82, 26.11], [-6.1, -2.45, 24.33], [-2.54, -5.82, 23.63], [-4.68, -1.77, 22.61], [-6.83, -1.09, 21.9], [-4.69, -1.74, 20.18], [-6.82, -1.02, 19.49], [-2.53, -2.45, 30.76], [-4.67, -1.77, 30.44], [-2.53, -2.45, 28.53], [-4.68, -1.78, 27.88], [-3.25, -1.1, 26.81], [-5.39, -0.43, 26.11], [-3.25, -1.1, 24.32], [-5.39, -0.42, 23.61], [-1.82, -0.44, 22.59], [-3.96, 0.26, 21.87], [-1.87, -0.46, 20.1], [-4.01, 0.23, 19.4], [-3.96, 0.25, 30.76], [-6.1, 0.92, 30.44], [-3.96, 0.24, 28.53], [-6.1, 0.92, 27.88], [-4.68, 1.59, 26.81], [-1.1, -1.78, 26.11], [-4.67, 1.59, 24.32], [-1.1, -1.78, 23.61], [-3.25, 2.26, 22.6], [-5.37, 2.94, 21.88], [-3.2, 2.26, 20.02], [-5.41, 3.01, 19.51]], "relaxed_positions_A": [[-5.71, -2.02, 7.77], [-4.29, -4.04, 7.64], [-5.72, -4.04, 9.75], [-4.29, -2.02, 9.7], [-5.71, -2.02, 11.72], [-4.29, -4.04, 11.73], [-5.73, -4.04, 13.73], [-4.27, -2.02, 13.75], [-5.62, -2.06, 15.81], [-4.28, -4.04, 15.68], [-6.12, -4.2, 17.81], [-4.23, -2.47, 17.8], [-5.71, 2.02, 7.77], [-4.29, 0.0, 7.64], [-5.72, -0.0, 9.75], [-4.29, 2.02, 9.7], [-5.71, 2.02, 11.72], [-4.29, 0.0, 11.73], [-5.68, 0.02, 13.74], [-4.28, 2.03, 13.75], [-5.75, 2.08, 15.71], [-4.22, -0.03, 15.82], [-5.46, -0.36, 17.94], [-4.55, 1.89, 17.78], [-2.86, -2.02, 7.77], [-1.43, -4.04, 7.64], [-2.86, -4.04, 9.75], [-1.43, -2.02, 9.7], [-2.86, -2.02, 11.72], [-1.43, -4.04, 11.73], [-2.82, -4.07, 13.74], [-1.43, -2.02, 13.73], [-2.8, -2.11, 15.77], [-7.02, -0.02, 15.77], [-2.31, -3.9, 17.91], [-1.46, -1.76, 17.77], [-5.71, -6.06, 7.77], [-1.43, 0.0, 7.64], [-2.86, -0.0, 9.75], [-4.29, -6.06, 9.7], [-2.86, 2.02, 11.72], [-1.43, 0.0, 11.73], [-2.86, -0.0, 13.75], [-4.31, -6.05, 13.74], [-5.77, -5.99, 15.83], [-1.46, 0.07, 15.76], [-2.7, 0.46, 17.85], [-4.2, -5.59, 17.79], [-2.86, -6.06, 7.77], [-7.14, -4.04, 7.64], [-0.0, -0.0, 9.75], [-7.14, -2.02, 9.7], [-2.86, -6.06, 11.72], [-7.14, -4.04, 11.73], [-0.03, 0.03, 13.72], [-7.12, -2.01, 13.76], [-2.88, -6.0, 15.76], [-7.22, -4.0, 15.71], [-3.02, -7.89, 17.91], [-7.13, -2.08, 17.68], [-6.83, -1.11, 30.83], [-3.26, -4.48, 30.5], [-6.84, -1.11, 28.59], [-3.27, -4.48, 27.95], [-1.84, -3.81, 26.88], [-3.98, -3.13, 26.18], [-1.83, -3.8, 24.39], [-3.98, -3.13, 23.68], [-6.12, 0.92, 22.64], [-2.55, -2.47, 21.93], [-6.13, 0.95, 20.1], [-2.63, -2.5, 19.53], [-5.41, 2.93, 30.83], [-1.83, -0.44, 30.5], [-5.41, 2.93, 28.59], [-1.84, -0.44, 27.95], [-0.41, 0.23, 26.88], [-2.55, 0.91, 26.18], [-0.4, 0.23, 24.39], [-2.55, 0.9, 23.67], [-7.55, -3.13, 22.65], [-3.98, -6.51, 21.96], [-7.49, -3.12, 20.14], [-3.94, -6.58, 19.66], [-3.98, -6.5, 30.83], [-3.26, 2.26, 30.5], [-3.98, -6.5, 28.59], [-3.27, 2.25, 27.95], [-4.69, -5.15, 26.88], [-6.84, -4.48, 26.18], [-4.7, -5.16, 24.4], [-6.84, -4.48, 23.67], [-3.27, -4.49, 22.67], [-5.41, -3.81, 21.96], [-3.29, -4.53, 20.18], [-5.38, -3.77, 19.64], [-5.41, -3.8, 30.83], [-7.55, -3.13, 30.5], [-5.41, -3.81, 28.59], [-7.55, -3.13, 27.95], [-6.12, -2.46, 26.88], [-2.55, -5.83, 26.18], [-6.12, -2.45, 24.39], [-2.55, -5.83, 23.68], [-4.69, -1.78, 22.66], [-6.85, -1.1, 21.94], [-4.71, -1.76, 20.2], [-6.84, -1.05, 19.54], [-2.55, -2.46, 30.83], [-4.69, -1.78, 30.5], [-2.55, -2.46, 28.59], [-4.69, -1.79, 27.95], [-3.26, -1.11, 26.88], [-5.41, -0.44, 26.18], [-3.27, -1.11, 24.38], [-5.4, -0.43, 23.66], [-1.84, -0.45, 22.65], [-3.98, 0.25, 21.91], [-1.86, -0.47, 20.13], [-4.01, 0.21, 19.43], [-3.98, 0.24, 30.83], [-6.12, 0.91, 30.5], [-3.98, 0.23, 28.59], [-6.12, 0.91, 27.95], [-4.69, 1.58, 26.88], [-1.12, -1.79, 26.18], [-4.69, 1.58, 24.38], [-1.12, -1.79, 23.66], [-3.26, 2.25, 22.65], [-5.4, 2.93, 21.93], [-3.23, 2.26, 20.08], [-5.41, 2.99, 19.54]], "largest_force_eV_per_A": 0.042}, "run_times": ["structure search with the learned potential PET-MAD and D3 (132 atoms): 160 s on 16 vCPUs (AMD EPYC).", "r²SCAN+rVV10 relaxation of a slab in our DFT code, 3 runs (60 to 132 atoms): 57 to 209 s each on 16 vCPUs (AMD EPYC, Intel Xeon).", "r²SCAN+rVV10 single point of a slab in our DFT code, 3 runs (60 to 132 atoms): 85 to 544 s each on 16 vCPUs (AMD EPYC, Intel Xeon)."]}